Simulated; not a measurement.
{"formula": "BiCu2O4", "space_group": "I4_1/a", "property": "altermagnetism and spin splitting", "method": {"name": "r²SCAN", "program": "dft", "known_error": "Its classing of a given order agreed with a second analysis for all 137 antiferromagnets in our tests, and r²SCAN overstated the largest splitting by 40% in the one metal that we set against photoemission (Yang et al., arXiv:2405.12575)."}, "notes": ["A mean splitting is over a k-mesh with points where symmetry allows no splitting, which in our tests made it typically 5% too low, and can hide most of a small one.", "The search can miss an order that alternates from cell to cell, which would be no altermagnet. In our tests on 166 altermagnets that such a search had put below all other sorts of order, a missed one cut that lead by over 25% in a quarter of them, and lay below the altermagnet in two.", "The remaining notes are on the crystal's structure and ground state.", "The ground state's two gaps alone don't show whether spin–orbit coupling has inverted the bands.", "r²SCAN can choose the wrong magnetic order, or give one to a crystal that really has none."], "caution": "The crystal's structure or ground state is in some doubt; see the notes after the results.", "structure": {"origin_choice": 2, "cell": {"a": 5.782, "c": 9.705}, "sites": [["Bi", "4a", 0, 0.25, 0.125], ["Cu", "8d", 0, 0, 0.5], ["O", "16f", 0.1434, 0.0293, 0.3254]], "relaxed_in": "r²SCAN", "starting_structure": "a calculated one, made by putting other elements into a structure from the Materials Project or the Crystallography Open Database and relaxing it with the learned potential PET-OMat"}, "values": {"is_altermagnet": true, "largest_spin_moment_within_a_sphere_μB": 0.55, "wave_type": "d", "mean_splitting_in_the_top_1_eV_of_filled_states_eV": 0.056, "mean_splitting_in_the_bottom_1_eV_of_empty_states_eV": 0.052, "largest_splitting_in_those_filled_states_eV": 0.408, "is_clearly_below_other_sorts_of_order": true, "best_other_order_less_best_altermagnet_meV_per_magnetic_atom": 2.2}, "ground_state": {"method": "r²SCAN", "program": "dft", "energy_above_hull_meV_per_atom": 0, "magnetic_order": "antiferromagnetic"}, "notes_on_the_results": {"notes": ["In the calculated order, spins are opposed in all of the Cu–Cu pairs at 2.89 Å. The real crystal's pattern can be another.", "It is an altermagnet, of d-wave type. No translation or inversion takes one spin's atoms to the other's, but a twofold rotation does. So the two spins' bands are split, with a sign that changes across two surfaces through Γ. Of the orders that were searched, the best that isn't an altermagnet lies 2.2 meV per Cu higher. That compares the best order of each sort on the structure and k-points of the search's rougher runs, and so leaves out what each gains by relaxing. Some planes of its magnetic atoms lie 5.0 Å apart, and with the spins reversed in every other period across those it would be no altermagnet. With no atom moved, that order lies 7.8 meV per Cu higher. The energy that is given for the best other order counts that one too.", "The splittings leave out spin–orbit coupling, and are between each band and the same band of the other spin at its k-point. The largest splitting found in the top 1 eV of the filled states is 0.41 eV, between −0.44 and −0.04 eV from the valence top, at a point near k = (0.11, 0.31, 0.5). Bands are paired in order of energy, which understates a splitting where they cross. Here k is in the reciprocal axes of the conventional cell.", "The remaining notes are on the crystal's structure and ground state.", "In its magnetic order, a distortion strains the crystal by up to 1.6% and shifts atoms by up to 0.05 Å, which is averaged out in the structure that is given.", "Without a U, the gap in r²SCAN of a compound with moments on an open d shell can be several times too narrow."]}, "run_times": {"this_property": ["r²SCAN single point, 2 runs (spin-polarised): 22 s (14 atoms, 128 k-points) and 37 s (28 atoms, 64 k-points) on 16 vCPUs (AMD EPYC)."]}}